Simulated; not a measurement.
{"formula": "NiPt2Zn3", "space_group": "P4/mmm", "property": "orbital make-up of the electronic states", "method": {"name": "r²SCAN, with Löwdin's projections of the states", "program": "our DFT code", "known_error": "In our tests on 61 crystals, our DFT code and VASP agreed within 0.05 eV on a centre and 1 point on a share nine times in ten, but another choice of orbitals often changes a share by 10 to 60% of itself, and typically moves a centre by 0.1 eV, or by 0.3 for an early metal's d and 0.7 for a metal's p."}, "notes": ["Our DFT code projects the states on free atoms' orbitals, made orthogonal by Löwdin's method, and our own script averages over energy, so counts and shares are approximate.", "A shell's centre is the mean energy of the middle 80% of its filled states, over all its element's atoms, and its marks are the means around their 10% and 90% points. Its count includes its share of the bonds, so a formally empty shell has one too.", "In our tests against measurement (in arXiv:1505.05245 and arXiv:2007.11150), r²SCAN put the d states of Zn and Cd 1.6 to 3.2 eV too high.", "Energies are from the Fermi level, and states are counted down to −12 eV, or −17 for Zn 3d. A shell may have gaps between its marks, so its centre is a mean and needn't be a level. Weight in a distant band can pull a mark far out, and the centre too.", "Densities of states are of both spins, and are converged to about 5%, except beside narrow peaks and in dips. Those at the Fermi level are averaged over about 0.1 eV, so beside a steep edge they take in its tail.", "These states are calculated without spin–orbit coupling, which would split Pt 5d."], "caution": "Some of these results are doubtful; see the notes after them.", "values": {"filled_shells": {"Ni 3d": {"electrons_per_atom": 9.1, "centre_eV": -1.7, "lower_mark_eV": -3.3, "upper_mark_eV": -1.0}, "Pt 5d": {"electrons_per_atom": 9.3, "centre_eV": -3.49, "lower_mark_eV": -6.3, "upper_mark_eV": -1.6}, "Zn 3d": {"electrons_per_atom": 10.0, "centre_eV": -7.44, "lower_mark_eV": -7.9, "upper_mark_eV": -6.5}}, "states_at_the_fermi_level_per_eV_per_atom": 0.24, "mean_states_per_eV_per_atom_in_ranges_from_the_fermi_level": {"−1.5 to 0 eV": 0.77, "−0.3 to 0 eV": 0.25, "0 to 0.3 eV": 0.23, "0 to 1.5 eV": 0.29}, "shares_at_the_fermi_level_percent": {"Ni 3d": 27, "Pt 5d": 21, "Zn 3d": 2, "the rest": 50}, "states_at_the_fermi_level_per_eV_per_atom_of_its_element": {"Ni 3d": 0.39, "Pt 5d": 0.15, "Zn 3d": 0.008}}, "structure": {"cell": {"a": 2.838, "c": 9.913}, "sites": [["Ni", "1a", 0, 0, 0], ["Pt", "2g", 0, 0, 0.3229], ["Zn", "1d", 0.5, 0.5, 0.5], ["Zn", "2h", 0.5, 0.5, 0.1488]], "relaxed_in": "r²SCAN", "starting_structure": "a calculated one from the Alexandria database"}, "ground_state": {"method": "r²SCAN", "program": "our DFT code", "energy_above_hull_meV_per_atom": 22, "magnetic_order": "none"}, "notes_on_the_results": {"notes": ["Within 1.5 eV of the Fermi level the density of states, per eV and atom and averaged over about 0.1 eV, is highest (1.84) at −1.30 eV. It stays above half of that from −2.73 to −1.02 eV, which reaches beyond those 1.5 eV. Within 1.5 eV of the Fermi level it is lowest (0.23) at +0.20 eV.", "The rest of the states lies in shells that aren't named, such as most elements' outer s, or in no orbital, as between the atoms. At the Fermi level it is so large that the named shells are a poor description. Most metals' empty p shells aren't projected on, so their neighbours' counts and shares take in part of that weight."]}, "run_times": {"this_property": ["Our DFT code, r²SCAN single point with density of states (6 atoms, 576 k-points, 3,703-point k-mesh for the density of states): 33 s on 4 vCPUs (AMD EPYC)."]}}